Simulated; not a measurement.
{"material": "amorphous In₅₈Sn₄₂ oxide", "nominal_atomic_percent": {"In": 21.4, "O": 63.1, "Sn": 15.5}, "how_its_cells_were_made": "The learned potential PET-MAD-S 1.6 cooled 6 melts of about 102 atoms (starting temperature 3400 to 4100 K) at 78 to 230 K/ps, with its pressure corrected to DFT's, to 45% of their starting temperature, and then to 300 K in a few ps. VASP, in r²SCAN+rVV10 without spin, then relaxed each glass's atoms and volume at 0 K. Springs kept the hot anions from pairing. So fast a quench leaves more disorder than a real glass has, and the composition may really crystallise or unmix.", "cell": "Number 3 of 6. One cell's values scatter about the glass's.", "atoms_in_the_cell": {"In": 22, "O": 65, "Sn": 16}, "structure": {"method": "A learned potential's quench, last relaxed in r²SCAN+rVV10 by our DFT code.", "cubic_cell_side_angstrom": 11.047, "positions_angstrom": {"In": [[3.03, 6.01, 8.87], [10.71, 2.59, 3.33], [6.25, 10.75, 5.96], [7.35, 6.4, 3.29], [2.28, 4.16, 1.31], [5.24, 3.49, 6.82], [9.17, 4.39, 1.0], [8.2, 9.07, 8.53], [0.32, 4.1, 9.28], [1.85, 3.63, 5.94], [2.42, 0.57, 3.45], [5.79, 0.38, 9.81], [7.43, 3.37, 9.29], [3.11, 0.21, 7.7], [4.71, 7.03, 5.59], [0.02, 6.66, 7.29], [1.15, 1.41, 0.44], [4.7, 1.82, 1.76], [0.07, 9.86, 1.76], [4.42, 4.34, 3.56], [9.1, 8.6, 5.31], [2.9, 7.45, 2.54]], "O": [[10.17, 1.23, 10.91], [7.99, 6.8, 5.25], [4.27, 4.42, 8.59], [0.86, 0.25, 8.15], [7.63, 6.26, 1.0], [2.23, 8.01, 0.59], [9.37, 7.75, 3.15], [3.99, 3.2, 0.31], [4.64, 6.96, 10.07], [0.51, 0.77, 2.36], [6.28, 0.66, 0.91], [2.25, 10.67, 5.79], [3.68, 7.42, 7.41], [9.97, 9.88, 9.15], [1.91, 5.28, 10.54], [5.34, 9.05, 5.0], [3.31, 2.26, 7.32], [2.81, 7.47, 4.66], [6.53, 7.79, 8.32], [7.93, 9.78, 6.59], [9.67, 5.07, 6.91], [10.26, 5.37, 10.59], [3.67, 0.75, 9.72], [3.52, 5.54, 2.13], [2.86, 9.42, 9.1], [6.04, 3.08, 2.99], [1.12, 1.75, 4.71], [1.4, 5.1, 7.7], [1.15, 10.3, 10.89], [0.34, 2.65, 6.96], [1.62, 2.61, 9.87], [9.14, 7.49, 7.54], [4.52, 0.43, 3.49], [1.57, 9.38, 3.19], [0.76, 7.36, 9.3], [6.86, 8.41, 2.48], [10.69, 10.05, 5.14], [5.09, 9.56, 10.43], [7.5, 3.68, 7.18], [3.04, 2.78, 2.86], [0.43, 4.38, 4.4], [3.72, 4.34, 5.5], [0.87, 6.26, 2.15], [5.71, 2.29, 8.91], [7.91, 0.48, 9.69], [7.69, 8.47, 10.53], [5.88, 5.59, 6.6], [4.17, 9.05, 1.96], [5.13, 10.41, 7.74], [0.26, 3.39, 1.43], [7.15, 10.97, 3.94], [5.43, 6.15, 3.83], [7.87, 3.02, 0.2], [10.39, 8.2, 0.66], [0.93, 8.59, 7.11], [3.0, 0.49, 1.24], [9.08, 2.59, 4.84], [7.53, 5.45, 9.19], [9.58, 2.93, 8.87], [8.74, 1.98, 2.47], [6.18, 1.82, 5.7], [9.03, 4.98, 2.98], [9.01, 10.31, 1.52], [11.01, 7.27, 5.17], [9.46, 0.97, 7.02]], "Sn": [[0.84, 9.35, 9.0], [8.3, 1.02, 0.75], [5.59, 9.8, 3.14], [10.62, 6.04, 3.64], [7.35, 1.94, 4.0], [0.64, 6.76, 0.17], [4.71, 8.58, 8.66], [7.77, 5.95, 7.11], [9.85, 0.84, 9.0], [6.6, 6.78, 10.31], [0.31, 0.62, 6.19], [9.4, 3.09, 6.74], [8.49, 8.37, 1.32], [1.42, 8.85, 5.18], [3.22, 9.79, 0.22], [3.66, 2.74, 9.43]]}}, "density": {"method": "The volume that VASP's r²SCAN+rVV10 gave after the learned potential's quench.", "known_error": "It was 4% from the measured density (root mean square) in 45 oxide glasses and dense films.", "g_per_cm3": 6.73}, "thermal_conductivity": {"method": "Calculated by the harmonic theory of Allen and Feldman, in r²SCAN+rVV10 without spin, by our plane-wave PAW DFT code. That relaxed the cell's atoms again at its volume, to 0.003 eV/Å, and found its force constants by perturbation theory, at 500 eV and Γ. They were interpolated to 4×4×4 wavevectors, with the long-ranged forces of the Born charges. A mode's diffusivity sums its couplings to the others by the heat flux, and we gave that sum's delta function a Gaussian's standard deviation of 1 meV, which is four spacings of the lower half of the modes. The modes have Bose–Einstein statistics, and the structure is frozen at every temperature. Anharmonicity, the long free paths of sound waves, any electrons' heat and a film's interfaces are left out.", "known_error": "It usually reads low, and it failed its check on films. For about 55 bulk oxide glasses at room temperature, it gave a median 0.8 of the measured value, and 0.65 to 1.1 for eight in ten. About a quarter of those were measured as diffusivities, which we multiplied by our own heat capacities. For 19 oxide and nitride films the median was 0.8 too, but that range was 0.5 to 1.6, and it predicted the changes between one laboratory's films no better than assuming none. In–Zn and In–Ga–Zn oxides read 0.45 to 0.75, and no oxide of Hf or Zr could be checked. Other temperatures are nearly unchecked, and the cold values can be much lower still, as Si₃N₄'s was at 100 K.", "at_300_k_w_per_m_k": 0.785, "along_x_y_and_z_at_300_k_w_per_m_k": [0.75, 0.796, 0.809], "by_temperature_w_per_m_k": {"100 K": 0.435, "150 K": 0.574, "200 K": 0.671, "250 K": 0.739, "300 K": 0.785, "400 K": 0.842, "500 K": 0.873, "600 K": 0.891}}, "dielectric_response": {"method": "Perturbation theory in r²SCAN+rVV10 by our DFT code, on a shifted 2×2×2 mesh, with the ions' part from the harmonic modes at Γ. One soft mode can dominate that part in a cell.", "known_error": "These weren't themselves checked against measurements. In 356 oxide cells both constants were a median 2% above those of a method in VASP, whose static constant erred by about 25% against measured oxides. That one was 1.6 to 1.8 times too high for five of nine films with much La or Zr, and only 0.4 to 0.6 of the four highest measured constants, those of Nb₂O₅, SrTa₂O₆, LaLuO₃ and a bismuth borate.", "electronic_dielectric_constant": 4.38, "static_dielectric_constant": 15.6, "mean_born_charges_e": {"In": 3.34, "O": -2.12, "Sn": 4.02}}, "notes_on_the_results": {"remarks": ["1 of the 6 melts showed Bragg peaks at first, and ended amorphous only when cooled again, faster."]}, "run_times": ["r²SCAN+rVV10 relaxation, perturbation theory with a field and Allen–Feldman sums in our DFT code (103 atoms): 726 s on 16 vCPUs (AMD EPYC)."]}